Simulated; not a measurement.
{"formula": "NaAg2HCl4", "space_group": "Fmm2", "property": "electric field gradients and quadrupole couplings", "method": {"name": "r²SCAN", "program": "dft", "known_error": "In our tests on 74 crystals, 83 quadrupole couplings of various elements lay typically 10% from the measured ones, and within 25% four times in five, though small ones can be far off."}, "notes": ["The gradients are for atoms at rest. Vzz is the tensor's principal value of largest size. A coupling is the size of eQVzz/h, for the isotope's tabulated quadrupole moment Q (Stone, IAEA, INDC(NDS)-0833, 2021). A site's number counts its element's sites in the structure's order.", "Our tests had no ²H.", "The remaining notes are on the crystal's structure and ground state.", "r²SCAN puts Cu's and Ag's filled d levels too high, so such a compound's gap is typically 1 to 2 eV too narrow, and can close."], "caution": "Some of these results are doubtful; see the notes after them.", "values": {"sites": {"Na": {"Vzz_1e21_V_per_m2": -0.55, "asymmetry": 0.9, "isotope": "23Na", "quadrupole_coupling_size_MHz": 1.38, "highest_NQR_line_MHz": 0.779}, "Ag": {"Vzz_1e21_V_per_m2": 4.95, "asymmetry": 0.52}, "H": {"Vzz_1e21_V_per_m2": 0.46, "asymmetry": 0.21, "isotope": "2H", "quadrupole_coupling_size_MHz": 0.032, "highest_NQR_line_MHz": 0.026}, "Cl1": {"Vzz_1e21_V_per_m2": -7.36, "asymmetry": 0.63, "Vzz_axis": "along b (towards a neighbouring Na)", "isotope": "35Cl", "quadrupole_coupling_size_MHz": 14.5, "highest_NQR_line_MHz": 7.74}, "Cl2": {"Vzz_1e21_V_per_m2": 12.4, "asymmetry": 0.39, "Vzz_axis": "towards a neighbouring H", "isotope": "35Cl", "quadrupole_coupling_size_MHz": 24.5, "highest_NQR_line_MHz": 12.6}}}, "structure": {"cell": {"a": 7.382, "b": 11.622, "c": 8.036}, "sites": [["Na", "4a", 0, 0, 0], ["Ag", "8b", 0.25, 0.25, 0.2381], ["H", "4a", 0, 0, 0.6826], ["Cl", "8c", 0, 0.2363, 0.9865], ["Cl", "8d", 0.2093, 0, 0.7102]], "relaxed_in": "r²SCAN", "starting_structure": "a calculated one from the Alexandria database"}, "ground_state": {"method": "r²SCAN", "program": "dft", "energy_above_hull_meV_per_atom": 50, "magnetic_order": "none"}, "notes_on_the_results": {"notes": ["By Löwdin's projections, Cl1's p orbital along the axis of Vzz holds 1.95 electrons, and the two across it 1.85 each on average; Cl2's p orbital along the axis of Vzz holds 1.64 electrons, and the two across it 1.93 each on average. These counts move charge from anions to cations, so they compare only between sites with like neighbours, and to about 0.03 electron. In our tests such counts followed large changes of a gradient, but not always those of about 10%.", "Where the asymmetry is near 1, Vzz's sign and axis say little."]}, "run_times": {"this_property": ["r²SCAN single point with electric field gradients (8 atoms, 245 k-points): 14 s on 4 vCPUs (Intel Xeon).", "r²SCAN single point (8 atoms, 245 k-points): 23 s on 4 vCPUs (Intel Xeon).", "Together these used 2.5 vCPU-minutes."]}}